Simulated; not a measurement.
{"series": "Guests put into the same voids of amorphous W₂N, in which only the guest changes", "guest": "Bi", "host": "amorphous W₂N", "what": "One extra Bi atom, put in turn into each cell's roomiest void and the roomiest that lies 4.5 Å or more from that, and the lowest way that was found out of the place in which it comes to rest. That can be the site of a host atom, which it has pushed away. These are single hops, often uphill or with neighbours moving too, and not a path across the film.", "method": "Plane-wave PAW DFT in our DFT code, in neutral cells at the host's own lattice, with a Gaussian smearing of 0.1 eV and no vibrational terms. r²SCAN relaxed the atoms to about 0.025 eV/Å, and ran climbing-image elastic bands to 0.06, at the one k-point (¼, ¼, ¼) and without the program's default test that a top has only one unstable direction. Its energies are single points with a search for lower electronic states, on a shifted 2×2×2 mesh, with a smooth cutoff centred on 510 eV, and are extrapolated to no smearing. PBEsol and RPBE have the same structures, scaled to the host's volume in that functional, with no relaxation or search of their own, so a very low barrier can come out negative. They start from r²SCAN's state, or for a foreign guest from V to Ni afresh, with a moment on it.", "search": "The learned potential PET-MAD-S 1.6 let the guest fall, up to six times, to any lower state that it found within 2 Å or behind a barrier under 0.3 eV. It then pulled it in up to 16 directions until it rested in a well 2 Å or more away, and relaxed up to six of those paths. r²SCAN ran up to four of the lowest. From r²SCAN's start, another learned potential then made bands to up to 32 points around the guest, and r²SCAN ran up to three of the lowest. Where r²SCAN met a lower start, both searches proposed again from there, for up to six rounds in all. r²SCAN's lowest band from the last start that moves the guest 1.8 Å or more is given, with any that ends in a well preferred.", "definitions": "The solution energy is the cell's with the guest, less the host's and that of an atom of the guest's element. Where the host relaxed to a lower state once the guest was taken out, that state is the reference (host_settled_by_eV). The barrier is the path's top over its start, and the top over the element is the sum of those two. Any settling of the glass along the path counts in its top and end. An element's reference is its crystal, relaxed in each functional: rhombohedral Bi. A rate is (kT/h) exp(−barrier/kT), with that prefactor assumed, for a guest that is already at the start. It ignores the hop back, and so is no rate of diffusion. Neighbours lie within 0.45 Å of the sum of the two covalent radii. Charges and volumes are Bader's, and are null where the program warned of unstable basins at or beside the guest, and for Be, whose charges proved erratic. Moments are Hirshfeld's, and in a host that is otherwise no magnet a small one on the cell alone may be an artefact. atoms_near lists those within 3.6 Å of the guest, by their x, y and z from it in Å. band is at the one k-point, and gives each image's distance of the guest from its start in Å, and its energy in eV. Of the other bands, an unfinished one was usually stopped as too high, so its top is no saddle, and one to no well ends under 0.05 eV below its top. band's_warnings are the program's own codes. estimated_change_at_a_relaxed_volume_eV comes from the pressures and the bulk modulus, and isn't included in any value.", "lab_check": "This missed its check. It rests on three loose measurements of Cu's activation energy, with a mark of 25% on average. The last probably includes the energy of solution, and our mean top over the element is 58% under it. We found no value that we could use for amorphous Ta–N, Ta–Si–N, Ti–Si–N, W–N or a carbide. In 32 scored cases in metallic glasses the same barrier was on average 53% off, and too low in all. So these single hops' barriers and rates shouldn't be taken for those of long-range diffusion. No solution energy was checked.", "known_errors": "Sites differ, so in nitrides and carbides a case's mean solution energy has a standard error of about 0.24 eV (34% of its typical size), and its mean barrier one of 0.23 eV (18%). In other hosts those are 0.16 eV (26%) and 0.18 eV (16%). A missed path leaves a barrier too high, and a missed site leaves a solution energy too high and usually its barrier too low. A settling of the glass that no run exposed counts as binding, and leaves a solution energy too low. The later rounds of the search lowered the first round's top by over 0.1 eV in 161 of 791 voids. In 5% of hops the motion across the top is chiefly the host's, so the barrier of the guest's own step may differ. In 15 cases, a search twice as hard from another seed moved 90 solution energies by a mean of 0.24 eV (31% of their mean size): 22 down and 14 up by over 0.1 eV, and at worst by 2.0. It moved 88 barriers by a mean of 0.29 eV (22% of their mean size): 22 down and 24 up by over 0.1 eV, and at worst by 2.5. It moved those 15 cases' mean barriers by a mean of 0.16 eV (12% of their mean size). Going from the one k-point to the mesh moved 1309 barriers of voids and vacancies by a mean of 0.05 eV (5% of their mean size), and a 3×3×3 mesh then moved 16 voids' barriers by a mean of 0.02 eV (1% of their mean size). VASP's r²SCAN, on the same structures, differed from 23 barriers by a mean of 0.005 eV (0.5% of their mean size). The test of a top's order left 13 voids' barriers unchanged, 12 of them in metallic glasses. Three more, in trial cells of nitrides, gave no comparison, as the repeat found a lower start. No larger cell was tried.", "the_host": {"cells": "3 periodic cells with no surface, chosen from four or five for a low energy and no strong Bragg peak, though so small a cell can be partly ordered or demixed. Learned potentials quenched them from the melt (PET-MAD-S 1.6 at about 300 K/ps), with springs to keep hot anions from pairing. The learned PET-MAD-S 1.6 annealed each briefly and kept whichever of 520 or more local disturbances, swaps of unlike atoms among them, lowered it, and r²SCAN relaxed it to about zero stress. Such a glass can still settle further, and a deposited film can be more porous, less pure or crystalline.", "atoms_in_a_cell": {"N": 36, "W": 72}, "in_r²SCAN_without_spin": {"density_g_cm3": 16.05, "one_cell's_rough_bulk_modulus_GPa": 280, "states_at_the_Fermi_level_per_eV_and_atom": 0.44, "mean_Bader_charges_e": {"N": -1.51, "W": 0.76}}}, "over_the_voids": {"solution_energy_eV": {"count": 6, "mean": {"r²SCAN": 2.07, "PBEsol": 1.53, "RPBE": 2.11}, "r²SCAN's_range": [4.15], "r²SCAN's_standard_error": 0.5, "methods'_agreement_beyond_0.05_eV": {"on_each_member's_sign": {"agree": 6, "disagree": 0}, "on_each_pair's_order": {"agree": 14, "disagree": 1}}}, "barrier_eV": {"count": 6, "mean": {"r²SCAN": 3.24, "PBEsol": 3.41, "RPBE": 2.99}, "r²SCAN's_range": [0.31, 5.85], "r²SCAN's_standard_error": 0.82, "methods'_agreement_beyond_0.05_eV": {"on_each_member's_sign": {"agree": 6, "disagree": 0}, "on_each_pair's_order": {"agree": 14, "disagree": 0, "too_close_to_tell": 1}}}, "top_over_the_element_eV": {"count": 6, "mean": {"r²SCAN": 5.31, "PBEsol": 4.94, "RPBE": 5.1}, "r²SCAN's_range": [7.54], "r²SCAN's_standard_error": 0.64, "methods'_agreement_beyond_0.05_eV": {"on_each_member's_sign": {"agree": 6, "disagree": 0}, "on_each_pair's_order": {"agree": 14, "disagree": 1}}}}, "voids": [{"cell": 1, "solution_energy_eV": {"r²SCAN": 1.84, "PBEsol": 0.96, "RPBE": 1.81}, "barrier_eV": {"r²SCAN": 1.98, "PBEsol": 2.08, "RPBE": 1.74}, "top_over_the_element_eV": {"r²SCAN": 3.82, "PBEsol": 3.04, "RPBE": 3.54}, "end_over_start_eV": {"r²SCAN": 1.76, "PBEsol": 1.94, "RPBE": 1.63}, "log10_of_the_hop's_rate_per_s": {"100 °C": {"r²SCAN": -13.8, "PBEsol": -15.2, "RPBE": -10.6, "spread": 4.6}, "400 °C": {"r²SCAN": -1.7, "PBEsol": -2.4, "RPBE": 0.1, "spread": 2.5}}, "in_r²SCAN": {"start's_distance_from_the_void_Å": 0.7, "at_the_start": {"neighbours": {"W": {"count": 9, "shortest_Å": 2.76, "mean_Å": 3.04}}, "charge_e": 0.05, "volume_Å³": 22.2, "moment_μB": 0.0, "atoms_near": "W -0.72 2.46 1.04; N 1.13 -1.05 -2.31; W -2.72 0.91 -0.16; N 1.33 -2.54 0.26; W -0.32 -2.51 1.39; N -1.82 1.19 -1.99; N -0.67 -0.95 2.73; W -0.44 0.04 -2.98; W 1.97 2.11 0.88; N 1.79 0.73 2.37; W 2.06 0.88 -2.12; W -2.51 -0.97 1.64; W 2.52 -1.73 -1.03; W -2.50 -2.03 -0.93; N -0.95 -3.13 -1.36"}, "host_atoms_displaced_over_1_Å_at_the_start": {"N": 1}, "rise_in_the_cell's_pressure_on_insertion_GPa": 2.57, "estimated_change_at_a_relaxed_volume_eV": {"solution_energy": -0.11, "barrier": -0.3}, "at_the_top": {"neighbours": {"W": {"count": 6, "shortest_Å": 2.7, "mean_Å": 2.83}}, "charge_e": 0.21, "volume_Å³": 21.9, "moment_μB": 0.0}, "moving_most_across_the_top": "the guest", "at_the_end": {"neighbours": {"W": {"count": 6, "shortest_Å": 2.76, "mean_Å": 2.86}}, "charge_e": 0.19, "volume_Å³": 22.3, "moment_μB": 0.0}, "jump_Å": 2.13, "neighbours_left_behind": 4, "other_atoms_that_moved_over_1_Å": ["W 1.8"], "band": [[0.0, 0.0], [0.1, 0.15], [0.1, 0.63], [0.1, 0.51], [0.5, 0.71], [0.9, 1.33], [1.5, 1.94], [1.9, 2.03], [2.1, 1.85], [2.1, 1.8]], "other_bands'_tops_eV": ["3.31 (unfinished)", "4.78 (unfinished)"], "moved_with_spin": false, "rise_in_the_cell's_pressure_from_start_to_top_GPa": 2.43}}, {"cell": 1, "solution_energy_eV": {"PBEsol": 0.33, "RPBE": 0.88}, "barrier_eV": {"r²SCAN": 5.85, "PBEsol": 6.0, "RPBE": 5.45}, "top_over_the_element_eV": {"r²SCAN": 6.6, "PBEsol": 6.32, "RPBE": 6.34}, "end_over_start_eV": {"r²SCAN": 3.3, "PBEsol": 3.05, "RPBE": 2.95}, "log10_of_the_hop's_rate_per_s": {"100 °C": {"r²SCAN": -66.1, "PBEsol": -68.1, "RPBE": -60.7, "spread": 7.4}, "400 °C": {"r²SCAN": -30.6, "PBEsol": -31.7, "RPBE": -27.7, "spread": 4.0}}, "in_r²SCAN": {"start's_distance_from_the_void_Å": 0.9, "at_the_start": {"neighbours": {"W": {"count": 7, "shortest_Å": 2.83, "mean_Å": 3.04}}, "charge_e": 0.01, "volume_Å³": 25.3, "moment_μB": 0.0, "atoms_near": "W 1.51 1.97 -1.35; N -1.62 0.95 2.13; N 0.55 -2.84 0.15; N 2.54 0.20 -1.46; N -2.47 -1.57 0.44; W -2.91 0.44 0.63; W 0.23 1.09 2.81; W 1.31 -2.00 1.86; W -1.23 2.69 0.82; W -2.24 -1.57 -1.52; W 3.08 0.64 0.54; N 0.07 1.72 -2.75; N 0.45 3.21 -0.13; N 1.18 -0.65 3.28; N -0.80 -2.31 -2.61"}, "host_atoms_displaced_over_1_Å_at_the_start": {"N": 2, "W": 3}, "rise_in_the_cell's_pressure_on_insertion_GPa": 3.95, "estimated_change_at_a_relaxed_volume_eV": {"solution_energy": -0.25, "barrier": -0.86}, "at_the_top": {"neighbours": {"W": {"count": 6, "shortest_Å": 2.61, "mean_Å": 2.75}}, "charge_e": -0.2, "volume_Å³": 24.2, "moment_μB": 0.0, "atoms_near": "W -0.65 -0.75 2.41; W 1.18 0.86 -2.23; W -0.96 -2.03 -1.47; W -0.02 2.64 -0.51; N 0.87 -2.51 -0.47; W 2.35 -0.34 1.53; W 0.45 1.72 2.42; N -1.67 1.02 2.33; N -0.63 1.93 -2.42; N -2.86 -1.40 -1.11"}, "moving_most_across_the_top": "the guest", "at_the_end": {"neighbours": {"N": {"count": 1, "shortest_Å": 2.51, "mean_Å": 2.51}, "W": {"count": 9, "shortest_Å": 2.63, "mean_Å": 2.89}}, "charge_e": -0.18, "volume_Å³": 21.2, "moment_μB": 0.0}, "jump_Å": 4.5, "neighbours_left_behind": 5, "other_atoms_that_moved_over_1_Å": ["W 2.3", "W 1.5", "W 1.2", "W 1.1"], "band": [[0.0, 0.0], [0.1, 0.94], [0.3, 0.9], [0.5, 1.11], [1.2, 1.16], [2.0, 2.63], [2.8, 4.56], [3.6, 5.77], [4.2, 5.31], [4.5, 3.89], [4.5, 3.39]], "proposed_paths_that_gave_no_band": 1, "moved_with_spin": false, "rise_in_the_cell's_pressure_from_start_to_top_GPa": 4.34}}, {"cell": 2, "doubts": ["Some of these results are doubtful; see the notes after them."], "barrier_eV": {"r²SCAN": 2.54, "PBEsol": 2.62, "RPBE": 2.26}, "end_over_start_eV": {"r²SCAN": 2.52, "PBEsol": 2.73, "RPBE": 2.3}, "log10_of_the_hop's_rate_per_s": {"100 °C": {"r²SCAN": -21.4, "PBEsol": -22.5, "RPBE": -17.6, "spread": 4.9}, "400 °C": {"r²SCAN": -5.8, "PBEsol": -6.5, "RPBE": -3.7, "spread": 2.8}}, "in_r²SCAN": {"start's_distance_from_the_void_Å": 0.8, "at_the_start": {"neighbours": {"W": {"count": 9, "shortest_Å": 2.83, "mean_Å": 3.09}}, "charge_e": -0.12, "volume_Å³": 23.0, "moment_μB": 0.0, "atoms_near": "N -2.77 0.37 0.39; W 0.28 2.62 1.04; N 2.80 -0.46 -0.32; W 0.65 0.97 -2.61; W 0.20 -2.08 2.02; W 2.56 0.20 1.59; W -1.95 0.66 2.22; W 1.82 -1.47 -1.93; N 1.33 1.52 2.36; N -1.25 -2.37 -1.61; W 2.63 1.52 -0.85; N -1.68 -2.55 1.00; N 0.16 -0.95 -3.15; N 1.60 -2.85 -0.44; N -0.98 3.15 -0.63; W -2.97 -1.70 -0.42; N -1.26 -1.04 3.05; W -1.99 -0.79 -2.78"}, "host_atoms_displaced_over_1_Å_at_the_start": {"N": 6, "W": 2}, "rise_in_the_cell's_pressure_on_insertion_GPa": 3.43, "estimated_change_at_a_relaxed_volume_eV": {"solution_energy": -0.2, "barrier": -0.76}, "at_the_top": {"neighbours": {"W": {"count": 7, "shortest_Å": 2.72, "mean_Å": 3.13}}, "charge_e": 0.01, "volume_Å³": 26.4, "moment_μB": 0.0, "atoms_near": "W 1.97 1.84 0.35; N 2.07 1.06 -1.49; W -1.73 -1.57 1.55; N -2.72 -1.10 -0.13; W -1.23 -2.28 -1.46; N -2.17 0.34 2.02; W 2.20 -2.35 -0.25; N 2.00 -1.59 -2.02; W 1.26 -0.03 -3.04; W -2.68 1.92 1.04; W 1.05 -1.81 2.77; N -1.96 -0.92 -2.75; N 0.73 3.28 1.18"}, "moving_most_across_the_top": "the guest", "at_the_end": {"neighbours": {"W": {"count": 7, "shortest_Å": 2.72, "mean_Å": 3.04}}, "charge_e": -0.06, "volume_Å³": 26.1, "moment_μB": 0.0}, "jump_Å": 2.44, "neighbours_left_behind": 6, "other_atoms_that_moved_over_1_Å": ["N 2.2", "W 1.8", "N 1.1"], "band": [[0.0, 0.0], [0.3, 0.56], [0.5, 1.89], [0.6, 1.86], [0.8, 1.88], [1.0, 1.84], [1.0, 1.71], [1.1, 1.87], [1.2, 2.2], [2.0, 2.47], [2.4, 2.4]], "moved_with_spin": false, "rise_in_the_cell's_pressure_from_start_to_top_GPa": 4.25}, "notes_on_the_results": {"doubts": ["The end lies under 0.05 eV below the top, on the band or in the single points, so the guest may fall straight back."]}}, {"cell": 2, "solution_energy_eV": {"r²SCAN": 2.77, "PBEsol": 2.53, "RPBE": 2.75}, "barrier_eV": {"r²SCAN": 4.76, "PBEsol": 4.84, "RPBE": 4.23}, "top_over_the_element_eV": {"r²SCAN": 7.54, "PBEsol": 7.37, "RPBE": 6.98}, "end_over_start_eV": {"r²SCAN": 3.77, "PBEsol": 4.02, "RPBE": 3.36}, "log10_of_the_hop's_rate_per_s": {"100 °C": {"r²SCAN": -51.5, "PBEsol": -52.5, "RPBE": -44.3, "spread": 8.2}, "400 °C": {"r²SCAN": -22.5, "PBEsol": -23.1, "RPBE": -18.6, "spread": 4.5}}, "in_r²SCAN": {"start's_distance_from_the_void_Å": 1.9, "at_the_start": {"neighbours": {"W": {"count": 9, "shortest_Å": 2.7, "mean_Å": 3.01}}, "charge_e": -0.18, "volume_Å³": 22.5, "moment_μB": 0.0, "atoms_near": "W -1.17 -2.21 1.01; W -0.97 0.65 -2.50; W 2.77 -0.24 -0.32; W 0.50 1.62 2.31; W 1.41 -2.52 0.04; N -0.06 2.90 0.63; N 2.15 1.46 -1.57; N -2.51 1.35 -1.17; N 0.72 -0.26 3.04; W 1.93 2.51 0.15; W -0.84 -2.46 -2.04; W -2.04 2.56 0.52; W -2.96 -0.77 -1.28; N 1.12 -2.47 -1.99; N -2.89 1.08 1.57; N -1.84 -1.15 2.78"}, "host_atoms_displaced_over_1_Å_at_the_start": {"N": 2, "W": 1}, "rise_in_the_cell's_pressure_on_insertion_GPa": 5.89, "estimated_change_at_a_relaxed_volume_eV": {"solution_energy": -0.57, "barrier": -0.63}, "at_the_top": {"neighbours": {"N": {"count": 2, "shortest_Å": 2.49, "mean_Å": 2.56}, "W": {"count": 7, "shortest_Å": 2.59, "mean_Å": 3.1}}, "charge_e": 0.42, "volume_Å³": 21.7, "moment_μB": 0.0, "atoms_near": "N -2.47 -0.07 -0.27; W 2.56 -0.16 0.31; W -1.52 1.42 -1.59; N 0.43 1.98 -1.68; N -1.14 -2.27 0.91; N 1.65 -1.79 1.19; W -2.10 -0.50 1.68; N 1.99 0.89 2.08; W 2.37 1.31 -1.86; W -1.47 2.85 1.31; N 1.44 -0.47 -3.13; W 0.73 3.39 -0.22; N -0.79 1.82 2.87; W -0.45 -3.31 -1.09; W -2.86 -2.10 -0.28"}, "moving_most_across_the_top": "the guest", "at_the_end": {"neighbours": {"W": {"count": 8, "shortest_Å": 2.63, "mean_Å": 2.94}}, "charge_e": -0.12, "volume_Å³": 22.0, "moment_μB": 0.0}, "jump_Å": 3.34, "neighbours_left_behind": 7, "other_atoms_that_moved_over_1_Å": ["N 2.2", "N 1.7", "W 1.5", "N 1.5"], "band": [[0.0, 0.0], [0.5, 0.73], [0.7, 1.19], [0.7, 0.57], [0.8, 1.54], [2.3, 4.65], [3.3, 3.69]], "other_bands'_tops_eV": ["3.29 (to no well)"], "moved_with_spin": false, "rise_in_the_cell's_pressure_from_start_to_top_GPa": 2.72}}, {"cell": 3, "took_the_site_of_a_host_atom": "W", "solution_energy_eV": {"r²SCAN": 1.7, "PBEsol": 1.03, "RPBE": 1.93}, "barrier_eV": {"r²SCAN": 4.0, "PBEsol": 4.82, "RPBE": 3.83}, "top_over_the_element_eV": {"r²SCAN": 5.69, "PBEsol": 5.85, "RPBE": 5.75}, "end_over_start_eV": {"r²SCAN": 3.59, "PBEsol": 4.51, "RPBE": 3.45}, "log10_of_the_hop's_rate_per_s": {"100 °C": {"r²SCAN": -41.1, "PBEsol": -52.2, "RPBE": -38.8, "spread": 13.4}, "400 °C": {"r²SCAN": -16.8, "PBEsol": -22.9, "RPBE": -15.5, "spread": 7.4}}, "in_r²SCAN": {"start's_distance_from_the_void_Å": 1.8, "at_the_start": {"neighbours": {"W": {"count": 9, "shortest_Å": 2.82, "mean_Å": 3.16}}, "charge_e": 0.04, "volume_Å³": 24.5, "moment_μB": 0.0, "atoms_near": "N 0.16 -1.55 -2.30; W 0.76 1.87 -1.96; W 2.45 -0.13 1.49; W -0.25 1.46 2.61; N -2.80 -0.72 -0.95; W 1.69 2.45 0.92; W 1.90 -0.69 -2.45; W -1.55 -2.29 -1.60; N 1.79 -2.14 1.57; W -2.39 1.29 -1.70; N -2.12 0.75 2.42; N 0.48 3.29 -0.45; W -3.39 0.27 0.94; W 3.25 1.11 -0.87; N -2.76 -1.74 1.43; W -1.71 -1.12 2.92"}, "host_atoms_displaced_over_1_Å_at_the_start": {"N": 2, "W": 1}, "rise_in_the_cell's_pressure_on_insertion_GPa": 3.4, "estimated_change_at_a_relaxed_volume_eV": {"solution_energy": -0.19, "barrier": -0.79}, "at_the_top": {"neighbours": {"N": {"count": 1, "shortest_Å": 2.63, "mean_Å": 2.63}, "W": {"count": 8, "shortest_Å": 2.6, "mean_Å": 2.92}}, "charge_e": -0.04, "volume_Å³": 21.8, "moment_μB": 0.0, "atoms_near": "W -2.58 0.27 0.15; N -1.94 -0.34 -1.74; W 1.69 0.38 2.08; W 1.68 1.52 -1.50; W 2.23 -1.41 -0.81; W 0.56 -2.52 1.03; N -1.88 2.09 -0.48; W -0.95 -0.84 2.69; N 0.01 2.06 -2.47; W -2.24 -2.32 0.62; N 1.32 3.02 -0.19; W -0.69 1.95 2.83"}, "moving_most_across_the_top": "the guest", "at_the_end": {"neighbours": {"W": {"count": 8, "shortest_Å": 2.67, "mean_Å": 2.91}}, "charge_e": -0.11, "volume_Å³": 22.1, "moment_μB": 0.0}, "jump_Å": 3.12, "neighbours_left_behind": 6, "other_atoms_that_moved_over_1_Å": ["N 2.1", "W 1.5", "W 1.1", "W 1.0", "N 1.0"], "band": [[0.0, 0.0], [0.1, 0.07], [0.1, 0.07], [0.1, 0.43], [0.3, 0.39], [0.4, 0.49], [1.0, 2.47], [1.9, 3.38], [2.6, 3.96], [3.1, 3.35], [3.1, 3.61]], "band's_warnings": ["neb_end_point"], "other_bands'_tops_eV": ["4.41 (unfinished)"], "moved_with_spin": false, "rise_in_the_cell's_pressure_from_start_to_top_GPa": 4.36}}, {"cell": 3, "doubts": ["Some of these results are doubtful; see the notes after them."], "solution_energy_eV": {"r²SCAN": 4.15, "PBEsol": 3.58, "RPBE": 3.91}, "barrier_eV": {"r²SCAN": 0.31, "PBEsol": 0.09, "RPBE": 0.43}, "top_over_the_element_eV": {"r²SCAN": 4.46, "PBEsol": 3.67, "RPBE": 4.34}, "end_over_start_eV": {"r²SCAN": -0.08, "PBEsol": -0.46, "RPBE": 0.0}, "log10_of_the_hop's_rate_per_s": {"100 °C": {"r²SCAN": 8.7, "PBEsol": 11.6, "RPBE": 7.1, "spread": 4.5}, "400 °C": {"r²SCAN": 10.8, "PBEsol": 12.5, "RPBE": 9.9, "spread": 2.6}}, "host_settled_by_eV": {"r²SCAN": 0.1}, "in_r²SCAN": {"start's_distance_from_the_void_Å": 1.3, "at_the_start": {"neighbours": {"W": {"count": 10, "shortest_Å": 2.66, "mean_Å": 3.01}}, "charge_e": -0.35, "volume_Å³": 21.1, "moment_μB": 0.0, "atoms_near": "W 1.89 1.04 1.56; W -2.36 1.01 -0.75; W 0.90 -2.30 1.08; W 0.24 1.44 -2.30; N -1.43 0.17 -2.44; W 1.76 -1.26 -1.92; W -2.18 -1.82 0.76; W -1.53 1.68 1.87; N -0.74 -1.91 2.22; N 0.83 -2.80 -0.84; N 0.26 1.53 2.85; W -0.44 3.46 -0.05; W -2.18 -1.61 -2.23; W 0.11 -0.46 3.50; N 0.94 -0.19 -3.41; N -1.42 2.70 -1.81"}, "host_atoms_displaced_over_1_Å_at_the_start": {"N": 2, "W": 1}, "rise_in_the_cell's_pressure_on_insertion_GPa": 5.55, "estimated_change_at_a_relaxed_volume_eV": {"solution_energy": -0.46, "barrier": 0.2}, "at_the_top": {"neighbours": {"W": {"count": 9, "shortest_Å": 2.67, "mean_Å": 2.9}}, "charge_e": -0.37, "volume_Å³": 21.1, "moment_μB": 0.0}, "moving_most_across_the_top": "W, 2.8 Å from the guest", "at_the_end": {"neighbours": {"W": {"count": 8, "shortest_Å": 2.65, "mean_Å": 2.91}}, "charge_e": -0.38, "volume_Å³": 22.8, "moment_μB": 0.0}, "jump_Å": 2.58, "neighbours_left_behind": 6, "other_atoms_that_moved_over_1_Å": ["N 1.2", "W 1.1", "N 1.1", "W 1.1", "W 1.1", "W 1.0"], "band": [[0.0, 0.0], [0.1, 0.18], [0.3, 0.26], [0.5], [1.1, -0.24], [1.3, -0.54], [1.5, -0.58], [1.6, -1.34], [2.5, -1.8], [2.5, -1.19], [2.6, -0.12]], "band's_warnings": ["neb_end_point"], "other_bands'_tops_eV": ["0.86", "0.73 (unfinished)", "1.13 (unfinished)", "1.64 (unfinished)"], "moved_with_spin": false, "rise_in_the_cell's_pressure_from_start_to_top_GPa": -1.36}, "notes_on_the_results": {"doubts": ["Between its ends the band dips 1.7 eV below both, so the barrier isn't that of leaving the lowest state on the way."]}}], "run_times": ["a search for paths on the learned potential PET-MAD-S 1.6 (109 atoms): 5,458 s on 16 vCPUs (AMD EPYC).", "r²SCAN relaxations and elastic bands in our DFT code, for a guest in a void, 10 runs (109 atoms): 47 to 272 s each on one H100.", "searches for saddles and their ends with a learned potential, and not DFT, 7 runs (109 atoms): 12 to 158 s each on one shared H100.", "searches for lower electronic states, and single points in r²SCAN, PBEsol and RPBE, in our DFT code, 7 runs (108 to 109 atoms): 32 to 121 s each on one H100.", "a search for paths on the learned potential PET-MAD-S 1.6 (109 atoms): 1,888 s on 4 vCPUs (Intel Xeon).", "r²SCAN relaxation of an element's crystal in our DFT code (2 atoms): 18 s on 8 vCPUs (AMD EPYC).", "PBEsol relaxation of an element's crystal in our DFT code (2 atoms): 12 s on 8 vCPUs (AMD EPYC).", "RPBE relaxation of an element's crystal in our DFT code (2 atoms): 13 s on 8 vCPUs (AMD EPYC).", "searches for lower electronic states, and single points in r²SCAN, PBEsol and RPBE, in our DFT code, 3 runs (108 atoms): 32 to 42 s each on one H200."]}